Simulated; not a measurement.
{"formula": "C16H18RuS2", "space_group": "P-1", "property": "spin–orbit splittings at the band edges", "method": {"name": "r²SCAN with spin–orbit coupling", "program": "dft", "known_error": "In our tests on 11 semiconductors with no atom heavier than tellurium, r²SCAN's split-off energies were typically 5% under the measured ones (in Carrier and Wei, arXiv:cond-mat/0403409), while its gaps are usually too narrow, and its spin splittings have had only one test against measurement (Sakano et al., arXiv:1205.3005)."}, "notes": ["The bands, and so the gap, were made self-consistent with spin–orbit coupling, with no atom moved.", "The crystal has an inversion, which with time reversal keeps every level twofold, so no band's spins are split.", "Coordinates of k are in the reciprocal axes of the conventional cell.", "The remaining notes are on the crystal's structure and ground state.", "In a crystal of molecules, the gap in r²SCAN+rVV10 was typically 35 to 45% narrower than by G₀W₀ in our tests."], "structure": {"cell": {"a": 8.05, "b": 9.519, "c": 10.113, "alpha": 65.75, "beta": 83.82, "gamma": 76.96}, "sites": [["Ru", "2i", 0.086, 0.3922, 0.3889], ["C", "2i", 0.0188, 0.6815, 0.7608], ["C", "2i", 0.0416, 0.5137, 0.8233], ["C", "2i", 0.0564, 0.8353, 0.2958], ["C", "2i", 0.0766, 0.9639, 0.1665], ["C", "2i", 0.1022, 0.5548, 0.1579], ["C", "2i", 0.1438, 0.2249, 0.2837], ["C", "2i", 0.2014, 0.7184, 0.3545], ["C", "2i", 0.2144, 0.4115, 0.8638], ["C", "2i", 0.2369, 0.9798, 0.1035], ["C", "2i", 0.2659, 0.4578, 0.2028], ["C", "2i", 0.2911, 0.2923, 0.2629], ["C", "2i", 0.3628, 0.737, 0.2934], ["C", "2i", 0.3814, 0.869, 0.1687], ["C", "2i", 0.4275, 0.7871, 0.8392], ["C", "2i", 0.4444, 0.7804, 0.5905], ["C", "2i", 0.4664, 0.1901, 0.3006], ["H", "2i", 0.0347, 0.9476, 0.8838], ["H", "2i", 0.0864, 0.6815, 0.117], ["H", "2i", 0.1281, 0.7363, 0.7408], ["H", "2i", 0.157, 0.0985, 0.3391], ["H", "2i", 0.2258, 0.3574, 0.9817], ["H", "2i", 0.234, 0.3188, 0.8231], ["H", "2i", 0.2483, 0.0806, 0.0035], ["H", "2i", 0.3147, 0.4789, 0.8181], ["H", "2i", 0.3054, 0.8699, 0.8146], ["H", "2i", 0.3197, 0.8593, 0.5642], ["H", "2i", 0.3721, 0.5141, 0.1938], ["H", "2i", 0.4036, 0.6672, 0.8916], ["H", "2i", 0.4244, 0.6596, 0.6322], ["H", "2i", 0.4502, 0.0678, 0.3494], ["H", "2i", 0.4737, 0.6478, 0.3445], ["H", "2i", 0.4805, 0.1996, 0.5097], ["H", "2i", 0.5075, 0.8847, 0.1234], ["H", "2i", 0.4919, 0.8083, 0.9168], ["S", "2i", 0.144, 0.1803, 0.6203], ["S", "2i", 0.1773, 0.5397, 0.5015]], "relaxed_in": "r²SCAN+rVV10", "starting_structure": "a measured one from the Crystallography Open Database"}, "values": {"r²SCAN_gap_without_the_coupling_eV": 2.04, "r²SCAN_gap_with_the_coupling_eV": 2.04, "valence_top_at": "zone-boundary point k = (0, 0.5, 0.5)", "conduction_bottom_at": "Γ", "valence_spin_splitting_meV": 0, "valence_spin_splitting_coefficient_α_eV_Å": 0, "conduction_spin_splitting_meV": 0, "conduction_spin_splitting_coefficient_α_eV_Å": 0}, "ground_state": {"method": "r²SCAN+rVV10", "program": "dft", "energy_above_hull_meV_per_atom": 157, "magnetic_order": "none"}, "notes_on_the_results": {"notes": ["Without the coupling, neither edge is a threefold level that lies clear of the other bands, so no split-off energy is given.", "The remaining notes are on the crystal's structure and ground state.", "Its volume ends 6% smaller than in the measured structure from which it began. The calculation leaves out thermal and zero-point expansion."]}, "run_times": {"this_property": ["r²SCAN single point, 2 runs (74 atoms): 23 s (18 k-points) and 41 s (60 k-points) on 16 vCPUs (Intel Xeon).", "r²SCAN single point with band energies, 2 runs (74 atoms, 18 k-points): 21 s (bands at 14 k-points) and 34 s (bands at 68 k-points) on 16 vCPUs (Intel Xeon).", "r²SCAN+SOC single point with band energies (74 atoms, 18 k-points, with a search for the band edges over many further k-points): 38 s on 16 vCPUs (Intel Xeon).", "Together these used 42 vCPU-minutes."]}}